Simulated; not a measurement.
{"formula": "C14H11NO4", "space_group": "C2/c", "property": "relaxed structure and formation energy", "method": {"name": "r²SCAN+rVV10", "program": "dft", "known_error": "On molecular and organic crystals with hydrogen in our tests, none with a Hubbard U, it put 14 formation energies 0.1 eV per atom below their measured enthalpies, and made volumes 5% too small, on average. Its competing phases and elements may have used any of our builds. Put on one zero, their energies agreed within 0.13 meV per atom in nine of ten, but about one magnetic run in fifty ended in another state."}, "notes": ["The hull is built from a list of measured and predicted phases of these elements, in the same method. Most of those were relaxed by a learned potential and then loosely by DFT, which in a few left the potential's cell as it was.", "The formation energy leaves out zero-point energy, which matters with so much hydrogen, and in our tests those of compounds rich in N–H bonds lay 0.06 to 0.19 eV per atom below their measured enthalpies.", "The cohesive energy is relative to free atoms, and not to free molecules.", "An organic compound can lie far above the hull and still keep, since its bonds change only over high barriers.", "The groups are judged by their atoms' distances, and leave out bonds to metals.", "A label such as C1 counts that element's sites, in the structure's order.", "The formation energy is relative to graphite, H₂ molecules, O₂ molecules and N₂ molecules.", "Our list of phases has no other structure of this formula, so none was compared.", "In a crystal of molecules, the gap in r²SCAN+rVV10 was typically 35 to 45% narrower than by G₀W₀ in our tests."], "values": {"formation_energy_eV_per_atom": -0.298, "energy_above_hull_meV_per_atom": 179, "cohesive_energy_eV_per_atom": 5.29, "band_gap_eV": 2.23, "gap_is_direct": true, "least_direct_gap_eV": 2.23, "density_g_per_cm3": 1.53, "volume_Å3_per_atom": 9.33, "magnetic_order": "none", "covalent_groups_of_non_metals_per_formula_unit": {"C14H11NO4": 1}, "dimensions_of_bonding": 0, "is_polar": false, "nearest_neighbours_Å": {"H–O": 1.01, "H–N": 1.02, "C–H": 1.08, "C–O": 1.24, "C–C": 1.38, "C–N": 1.38}, "neighbours": {"C1": "2 O at 1.24 and 1.32 Å (122° apart) and 1 C at 1.46 Å", "C2": "1 N at 1.38 Å and 2 C at 1.41 and 1.42 Å", "C3": "3 C (1 at 1.40, 1 at 1.42 and 1 at 1.46 Å)", "C4, C5, C6 and C7": "1 H at 1.08 Å and 2 C at 1.38 to 1.41 Å (C–C–C 119 to 122°)", "H1": "1 N at 1.02 Å, facing 2 O at 1.95 Å (N–H···O 126°)", "H2": "1 O at 1.01 Å, facing 1 O at 1.57 Å (O–H···O 175°)", "H3, H4, H5 and H6": "1 C at 1.08 Å", "O1": "1 C at 1.24 Å", "O2": "1 H at 1.01 Å and 1 C at 1.32 Å", "N": "1 H at 1.02 Å and 2 C at 1.38 Å (C–N–C 130°)"}, "lowest_mixture_of_other_formulas": [{"formula": "C", "share_of_atoms": 0.467}, {"formula": "H2O", "space_group": "R-3", "share_of_atoms": 0.3, "formation_energy_eV_per_atom": -1.067, "structure_is_from": "the Materials Project"}, {"formula": "NH3·H2O", "space_group": "Pbca", "share_of_atoms": 0.233, "formation_energy_eV_per_atom": -0.675}], "energy_above_that_mixture_meV_per_atom": 179}, "structure": {"cell": {"a": 12.94, "b": 8.384, "c": 11.205, "beta": 112.86}, "sites": [["C", "8f", 0.0595, 0.2049, 0.0653], ["C", "8f", 0.0663, 0.4564, 0.1935], ["C", "8f", 0.1002, 0.3667, 0.107], ["C", "8f", 0.1071, 0.3869, 0.723], ["C", "8f", 0.1753, 0.4345, 0.0589], ["C", "8f", 0.1785, 0.3224, 0.6706], ["C", "8f", 0.2151, 0.4122, 0.5898], ["H", "4e", 0, 0.2654, 0.25], ["H", "8f", 0.0526, 0.0381, 0.9449], ["H", "8f", 0.0848, 0.3162, 0.79], ["H", "8f", 0.203, 0.3632, -0.0033], ["H", "8f", 0.2073, 0.2007, 0.6953], ["H", "8f", 0.2253, 0.1362, 0.4468], ["O", "8f", 0.0016, 0.1275, 0.1107], ["O", "8f", 0.0888, 0.146, 0.9737], ["N", "4e", 0, 0.3866, 0.25]], "relaxed_in": "r²SCAN+rVV10", "before_relaxation": {"source": "a measured one from the Crystallography Open Database", "space_group": "C2/c", "cell": {"a": 13.169, "b": 8.365, "c": 11.722, "beta": 110.64}, "sites": [["C", "8f", 0.0581, 0.2058, 0.0666], ["C", "8f", 0.0665, 0.451, 0.1957], ["C", "8f", 0.0987, 0.3671, 0.1095], ["C", "8f", 0.1084, 0.3945, 0.7286], ["C", "8f", 0.1719, 0.4381, 0.0627], ["C", "8f", 0.1783, 0.327, 0.6788], ["C", "8f", 0.2121, 0.4109, 0.5967], ["H", "4e", 0, 0.2767, 0.25], ["H", "8f", 0.0617, 0.0627, 0.9572], ["H", "8f", 0.0884, 0.3368, 0.7851], ["H", "8f", 0.1937, 0.3816, 0.0069], ["H", "8f", 0.2033, 0.2233, 0.7005], ["H", "8f", 0.2387, 0.1342, 0.4347], ["O", "8f", 0.0017, 0.1256, 0.109], ["O", "8f", 0.0868, 0.1524, 0.9767], ["N", "4e", 0, 0.3796, 0.25]]}}, "measured": ["Measured at 298 K: a = 13.169 Å, b = 8.365 Å, c = 11.722 Å and β = 110.64° (Field and Venkataraman, Chemical Communications, 2002; COD 7111190). The relaxed volume is 7.3% smaller. In the measured cell, the relaxed fractional coordinates put every atom but H within 0.11 Å of its measured place, and every H within 0.27 Å. A measured place of H is often rough, above all where it was found with X-rays, which hardly see H and put it too near the atom that it is bonded to."], "notes_on_the_results": {"notes": ["DFT reaches this structure both by itself and after a learned potential has taken the relaxation's first steps. No distortion of lower symmetry was looked for, except any that an order of spins or orbitals brings, so the crystal may be unstable against one.", "Its volume ends 7% smaller than in the measured structure from which it began. The calculation leaves out thermal and zero-point expansion.", "The strongest bonds, judged by their lengths, form separate C₁₄H₁₁O₄N groups, and the shortest contact between those is H–O at 1.57 Å. Between atoms other than H it is O–O at 2.58 Å.", "No moments survive from a start with parallel spins.", "The band gap is direct, at Γ."]}, "run_times": {"relaxation_and_ground_state": ["The learned potential PET-MAD, first guess at the structure, which DFT may not use (60 atoms): 29 s on 4 vCPUs (AMD EPYC).", "r²SCAN+rVV10 single point, 2 runs (60 atoms, 18 k-points, spin-polarised): 13 to 19 s each on 16 vCPUs (Intel Xeon).", "r²SCAN+rVV10 relaxation, 5 runs (60 atoms): from 5 s (18 k-points, 2 steps) to 38 s (18 k-points, 12 steps) on 16 vCPUs, summing to 90 s.", "r²SCAN+rVV10 single point with band energies, 2 runs (60 atoms, 18 k-points): 6 s (bands at 5 k-points) and 24 s (bands at 50 k-points) on 16 vCPUs.", "Together these used 42 vCPU-minutes."]}}